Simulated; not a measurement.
{"property": "core-level binding energies and their shifts (XPS)", "surface": "bare monoclinic HfO₂(-111)", "species": "MoO2Cl2 (dichlorodioxomolybdenum), adsorbed whole. Its Mo is bonded to 2 O of the surface; 1 of its O is bonded to 1 Hf of the surface; 2 of its Cl are each bonded to 1 Hf of the surface.", "structure_from": "r²SCAN+rVV10 in our DFT code relaxed it, after a search with a learned potential. It's the lowest structure found in which the adsorbate stays whole, and its reactions, which may lead lower, weren't searched for. In that functional it lies at -3.07 eV from the clean slab and the free adsorbate.", "series": ["Core levels after adsorption of compounds of Mo on bare monoclinic HfO₂(-111), changing the ligands", "Core levels after adsorption of MoO2Cl2 on bare oxides, changing the oxide", "Core levels after adsorption of MoO2Cl2 on bare HfO₂, changing its form and face", "Core levels after adsorption of MoO2Cl2 on monoclinic HfO₂(-111), changing how the surface is ended"], "slab": "The slab was cut from the bulk crystal, with 3 trilayers, of which the lowest is held. Its back is bare and relaxed. Here its cell has 74 O, 36 Hf, Mo and 2 Cl in all, on 1.31 nm², which makes 0.76 of the added species per nm².", "definition": "A binding energy is the energy that takes one electron out of that atom's core shell, with the other electrons relaxed and the nuclei held, as in the main line of an X-ray photoelectron spectrum (XPS). It counts from the clean face's vacuum level, with the substrate's own lines held where they are on the clean face, as spectra are aligned in practice. A measured spectrum counts from the sample's Fermi level, and so lies several eV lower, so it's the distances between the lines here, the substrate's included, that compare with one. A shift is this line less the other, so that a positive one is a higher binding energy. Its initial-state part is the change in the depth of the shell's Kohn–Sham level without a hole, and its final-state part is the rest, which is negative where the hole is better screened. Satellites, multiplets and vibrations are left out.", "method": "Plane-wave PAW DFT in VASP 6.6.1, in r²SCAN, HSE06 and PBEsol, all on that one structure, with a cutoff of 450 eV, real-space projectors, Gaussian smearing of 0.05 eV, the Γ point, and the Coulomb kernel cut off across the vacuum. The PAW files are O, Hf_sv_GW, Mo_sv and Cl_GW. Each energy is the difference of two self-consistent total energies, with and without the hole (ΔSCF). The hole is spherical and has no spin, and the rest of the core is frozen. The runs have no spin. The electron leaves the slab. Our own classical correction turns the thin slab, with a hole in every cell, into a thick solid with one hole. It treats the hole as a charge in a layered dielectric (after Komsa and Pasquarello, Phys. Rev. Lett. 110, 095505, 2013), whose permittivity is the slab's own answer to a field in r²SCAN. With a hole the bands' fillings are held, with few or no empty bands, so VASP's warnings of too few bands and of their order are expected. The energy is minimised until a step gains under 3 meV, or for at most 16 steps (twice, if those still gain over 30), in PBEsol from the ground state's orbitals, and then in each other functional from the last one's. That aims at the state which grows out of the ground state, though where the hole pulls an empty level down, electrons can drift into it. Charges are Bader's, from critic2, and count the hole's own. They're only a rough guide to a shift, since a hole makes its atom's basin swell, and the border between two atoms of one element moves easily. So a species' gain of Bader electrons overstates what the hole draws from the slab, most of all where its atom is bonded to the surface. A bond here is a distance within about 0.4 Å of the sum of two covalent radii.", "scale": "", "known_errors": "Our lab check was on OH, water and small molecules on oxides, half of them on TiO₂. r²SCAN missed 14 measured shifts between two lines of one element in one sample by 0.30 eV on average, or 11% of their mean size (HSE06 by 0.31 eV and PBEsol by 0.29 eV), and by 1.1 at most, and had the right sign in 14 of the 14 of 0.2 eV or more. It missed 4 distances between lines of unlike elements by 0.34 eV on average, or 0.16% (HSE06 by 0.26 eV and PBEsol by 0.53 eV), and by 0.5 at most. That met our own marks. It had no case like this one, with such a species on this sort of substrate, so these values' errors may be larger. A transition metal's own line in a compound is less sure: r²SCAN missed 6 measured shifts of Ti, Cr, Fe and Co between gases by 0.45 eV on average, or 18% (HSE06 by 0.30 eV). The scale of Mo and Hf is set in a metallic crystal, and carries over to other materials less well. On such scales r²SCAN's binding energies of gases were off from measurements by -0.1 to +0.1 eV for Sn, -1.2 to -0.3 eV for Ti, -1.1 to -0.3 eV for Cr, +0.3 to +0.4 eV for Fe and +0.2 to +0.9 eV for Co (at most 0.3%), and no other element was tested. A distance between such a line and another element's has that error too, and shifts between like compounds should be surer. On the molecules by which we chose the PAW files, r²SCAN's shifts differed on average from those of all-electron PySCF, whose whole core relaxes, by 0.17 eV for Mo (3%; 4 molecules; 0.04 eV in the final-state part alone), 0.09 eV for Cl (3%; 7 molecules; 0.03 eV in the final-state part alone), 0.03 eV for O (2%; 8 molecules; 0.05 eV in the final-state part alone) and 0.04 eV for Hf (2%; 3 molecules; 0.25 eV in the final-state part alone). In tests on a few insulators and semiconductors, a line moved by 0.03 eV on average and 0.16 at most with the holes twice as far apart, at the same coverage (21 holes, in PBEsol); by 0.03 eV on average and 0.10 at most with a thicker slab (9 holes, in PBEsol); by 0.01 eV on average and 0.08 at most with a finer k-mesh (15 holes, in PBEsol); by 0.03 eV on average and 0.13 at most with a cutoff of 600 eV and exact projectors (9 holes, in r²SCAN). Between our thin slabs of one compound, the distance of the substrate's own lines from each other varies by up to about 0.4 eV (0.7 in SrTiO₃). No shift of a surface species from a free molecule was checked against measurements, and such a one also has the error of the face's vacuum level. The lines are for this coverage, and include the field of the species in the other cells. In three PBEsol tests outside metals, a quarter of the coverage moved a line by 0.14 to 0.37 eV, or 14 to 27% of the species' change to the vacuum level. A line also depends on its structure: bonds 0.02 Å shorter moved one molecule's Hf 4f by 0.22 eV.", "substrate": {"about": "Its own lines are of a hole on one atom near the clean slab's middle, which is only 4 Å under its outermost atoms, moved by their initial-state shifts to the mean of that element's atoms there.", "binding_energy_eV": {"Hf 4f7/2": {"r²SCAN": 21.57, "HSE06": 21.54, "PBEsol": 21.24}, "O 1s": {"r²SCAN": 535.48, "HSE06": 535.48, "PBEsol": 535.65}}, "standard_deviation_of_those_atoms'_levels_in_r²SCAN_eV": {"Hf": 0.1, "O": 0.33}, "electronic_permittivity_in_the_slab's_middle_in_r²SCAN": 4.5, "change_of_the_vacuum_level_from_the_clean_face's_in_r²SCAN_eV": 0.7}, "lines": [{"line": "Mo 3d5/2", "atom": "Mo1", "which_is": "Mo in MoO2Cl2, bonded to 2 O and 2 Cl, and to 2 O of the surface", "atoms_like_it_with_itself": 1, "bond_lengths_ang": {"O": [1.67, 1.77], "Cl": [2.49, 2.53], "surface O": [1.86, 2.41]}, "height_over_the_clean_face's_outermost_heavy_atom_ang": 1.3, "doubt": "Its energy was slow to settle, probably as electrons drifted into a level that the hole pulls down. So every functional's value may include some or all of that transfer, and a measured line may be split, or lie higher. The functionals differ by over 1 eV, which is far more than usual.", "binding_energy_eV": {"r²SCAN": 237.6, "HSE06": 238.41, "PBEsol": 237.09}, "shifts": [{"from": "free MoO2Cl2's Mo bonded to 2 O and 2 Cl", "eV": {"r²SCAN": -2.01, "HSE06": -1.86, "PBEsol": -2.05}, "initial-state_part_in_r²SCAN_eV": -0.18, "final-state_part_in_r²SCAN_eV": -1.83}], "in_r²SCAN": {"bader_charge_without_and_with_the_hole_e": [2.59, 2.27], "species'_gain_of_bader_electrons_with_the_hole": 0.56, "correction_for_the_hole's_images_already_included_eV": 2.46}}, {"line": "Cl 2p3/2", "atom": "Cl2", "which_is": "Cl in MoO2Cl2, bonded to Mo, and to Hf of the surface", "atoms_like_it_with_itself": 2, "bond_lengths_ang": {"Mo": [2.53], "surface Hf": [2.58]}, "height_over_the_clean_face's_outermost_heavy_atom_ang": 1.6, "binding_energy_eV": {"r²SCAN": 203.88, "HSE06": 203.95, "PBEsol": 203.93}, "shifts": [{"from": "free MoO2Cl2's Cl bonded to Mo", "eV": {"r²SCAN": -2.67, "HSE06": -2.64, "PBEsol": -2.64}, "initial-state_part_in_r²SCAN_eV": -1.36, "final-state_part_in_r²SCAN_eV": -1.31}], "in_r²SCAN": {"bader_charge_without_and_with_the_hole_e": [-0.6, 0.05], "species'_gain_of_bader_electrons_with_the_hole": 0.24, "correction_for_the_hole's_images_already_included_eV": 2.52}}, {"line": "O 1s", "atom": "O3", "which_is": "O in MoO2Cl2, bonded to Mo, and to Hf of the surface", "atoms_like_it_with_itself": 1, "bond_lengths_ang": {"Mo": [1.77], "surface Hf": [2.13]}, "height_over_the_clean_face's_outermost_heavy_atom_ang": 0.7, "binding_energy_eV": {"r²SCAN": 536.05, "HSE06": 536.08, "PBEsol": 536.14}, "shifts": [{"from": "the substrate's own line", "eV": {"r²SCAN": 0.56, "HSE06": 0.59, "PBEsol": 0.49}, "initial-state_part_in_r²SCAN_eV": 0.81, "final-state_part_in_r²SCAN_eV": -0.25}, {"from": "free MoO2Cl2's O bonded to Mo", "eV": {"r²SCAN": -2.35, "HSE06": -2.37, "PBEsol": -2.32}, "initial-state_part_in_r²SCAN_eV": -0.87, "final-state_part_in_r²SCAN_eV": -1.48}], "in_r²SCAN": {"bader_charge_without_and_with_the_hole_e": [-0.98, -0.65], "species'_gain_of_bader_electrons_with_the_hole": 0.35, "correction_for_the_hole's_images_already_included_eV": 2.46}}, {"line": "O 1s", "atom": "O4", "which_is": "O in MoO2Cl2, bonded to Mo", "atoms_like_it_with_itself": 1, "bond_lengths_ang": {"Mo": [1.67]}, "height_over_the_clean_face's_outermost_heavy_atom_ang": 2.8, "binding_energy_eV": {"r²SCAN": 536.17, "HSE06": 536.29, "PBEsol": 536.22}, "shifts": [{"from": "the substrate's own line", "eV": {"r²SCAN": 0.69, "HSE06": 0.81, "PBEsol": 0.57}, "initial-state_part_in_r²SCAN_eV": 1.04, "final-state_part_in_r²SCAN_eV": -0.35}, {"from": "free MoO2Cl2's O bonded to Mo", "eV": {"r²SCAN": -2.22, "HSE06": -2.15, "PBEsol": -2.25}, "initial-state_part_in_r²SCAN_eV": -0.63, "final-state_part_in_r²SCAN_eV": -1.59}], "in_r²SCAN": {"bader_charge_without_and_with_the_hole_e": [-0.73, -0.48], "species'_gain_of_bader_electrons_with_the_hole": 0.4, "correction_for_the_hole's_images_already_included_eV": 2.52}}, {"line": "Hf 4f7/2", "atom": "Hf5", "which_is": "surface Hf bonded to 6 O, and to O of the species", "atoms_like_it_with_itself": 1, "bond_lengths_ang": {"O": [2.11, 2.11, 2.12, 2.15, 2.16, 2.19], "species O": [2.13]}, "height_over_the_clean_face's_outermost_heavy_atom_ang": -1.4, "binding_energy_eV": {"r²SCAN": 21.51, "HSE06": 21.49, "PBEsol": 21.18}, "shifts": [{"from": "the substrate's own line", "eV": {"r²SCAN": -0.05, "HSE06": -0.04, "PBEsol": -0.06}, "initial-state_part_in_r²SCAN_eV": -0.1, "final-state_part_in_r²SCAN_eV": 0.05}], "in_r²SCAN": {"bader_charge_without_and_with_the_hole_e": [2.64, 2.79], "correction_for_the_hole's_images_already_included_eV": 2.25}}, {"line": "O 1s", "atom": "O6", "which_is": "surface O bonded to 3 Hf, and to Mo of the species", "atoms_like_it_with_itself": 1, "bond_lengths_ang": {"Hf": [2.12, 2.16, 2.21], "species Mo": [2.41]}, "height_over_the_clean_face's_outermost_heavy_atom_ang": -1.0, "binding_energy_eV": {"r²SCAN": 535.02, "HSE06": 535.04, "PBEsol": 535.21}, "shifts": [{"from": "the substrate's own line", "eV": {"r²SCAN": -0.47, "HSE06": -0.44, "PBEsol": -0.45}, "initial-state_part_in_r²SCAN_eV": -0.48, "final-state_part_in_r²SCAN_eV": 0.01}], "in_r²SCAN": {"bader_charge_without_and_with_the_hole_e": [-1.32, -0.82], "correction_for_the_hole's_images_already_included_eV": 2.31}}, {"line": "Hf 4f7/2", "atom": "Hf7", "which_is": "surface Hf bonded to 6 O, and to Cl of the species", "atoms_like_it_with_itself": 2, "bond_lengths_ang": {"O": [2.03, 2.06, 2.12, 2.14, 2.18, 2.39], "species Cl": [2.58]}, "height_over_the_clean_face's_outermost_heavy_atom_ang": -1.0, "binding_energy_eV": {"r²SCAN": 21.7, "HSE06": 21.69, "PBEsol": 21.34}, "shifts": [{"from": "the substrate's own line", "eV": {"r²SCAN": 0.13, "HSE06": 0.15, "PBEsol": 0.1}, "initial-state_part_in_r²SCAN_eV": 0.1, "final-state_part_in_r²SCAN_eV": 0.03}], "in_r²SCAN": {"bader_charge_without_and_with_the_hole_e": [2.61, 2.73], "range_of_the_like_atoms'_initial-state_shifts_from_this_one_eV": [0.0, 0.1], "correction_for_the_hole's_images_already_included_eV": 2.29}}, {"line": "O 1s", "atom": "O8", "which_is": "surface O bonded to 2 Hf, and to Mo of the species", "atoms_like_it_with_itself": 1, "bond_lengths_ang": {"Hf": [2.2, 2.39], "species Mo": [1.86]}, "height_over_the_clean_face's_outermost_heavy_atom_ang": 0.2, "binding_energy_eV": {"r²SCAN": 535.82, "HSE06": 535.82, "PBEsol": 535.94}, "shifts": [{"from": "the substrate's own line", "eV": {"r²SCAN": 0.33, "HSE06": 0.33, "PBEsol": 0.28}, "initial-state_part_in_r²SCAN_eV": 0.51, "final-state_part_in_r²SCAN_eV": -0.18}], "in_r²SCAN": {"bader_charge_without_and_with_the_hole_e": [-1.14, -0.74], "correction_for_the_hole's_images_already_included_eV": 2.42}}], "agreement_of_the_functionals": {"shifts_whose_sign_they_agree_on": 9, "shifts_whose_sign_they_disagree_on": 0, "other_shifts_within_0.1_eV_of_zero_in_one_or_more": 1, "their_mean_span": "0.08 eV, or 7% of the shifts' mean size"}, "clean_face's_top_atoms'_binding_energies_in_r²SCAN_eV": ["O bonded to 2 Hf, 0.0 Å deep: 534.35", "Hf bonded to 6 O, 1.4 Å deep: 21.67", "O bonded to 3 Hf, 0.5 Å deep: 535.17", "Hf bonded to 7 O, 1.4 Å deep: 21.33", "O bonded to 4 Hf, 2.2 Å deep: 535.37", "O bonded to 3 Hf, 1.0 Å deep: 535.04", "O bonded to 3 Hf, 2.5 Å deep: 535.28"], "structure": {"about": "In Å, with z along the outward normal. The atoms with lines are numbered, and the rest of the species and the slab's nearest atoms follow.", "cell_ang": [[11.87, 0.0, 0.0], [-4.945, 11.033, 0.0], [0.0, 0.0, 22.0]], "atoms": ["Mo1 0.00 0.00 0.00", "Cl2 -2.39 -0.74 0.33", "O3 1.41 0.92 -0.54", "O4 0.41 -0.47 1.55", "Hf5 1.43 1.34 -2.62", "O6 -0.60 0.71 -2.22", "Hf7 -2.02 -0.86 -2.22", "O8 -0.02 -1.51 -1.09", "Cl -1.11 2.20 0.31", "O -0.89 -1.74 -3.66", "O -3.67 -0.82 -3.46", "O 2.60 2.92 -3.41", "O 1.80 -0.66 -3.20", "O 0.25 3.10 -2.49", "O -3.01 1.02 -1.90", "O 3.46 0.92 -2.05", "O -3.01 -2.77 -1.88", "O 1.00 1.26 -4.77", "Hf 0.88 -2.60 -2.79", "Hf -1.77 2.59 -2.34", "O -1.71 2.24 -4.38", "O -0.37 -4.15 -2.28", "O 2.66 -2.65 -1.72", "Hf -4.91 -2.38 -2.73", "Hf 2.14 -0.55 -5.29", "Hf 2.30 2.87 -5.53", "Hf 4.47 2.85 -2.20", "Hf 1.45 4.78 -2.71", "Hf 3.87 -1.10 -2.45", "O 3.43 1.02 -5.46", "O -2.36 4.68 -1.81", "Hf -4.86 1.16 -2.74"]}, "run_times": ["the ground state of a slab in VASP, in PBEsol and then r²SCAN and then HSE06, with its answer to a field (113 atoms): 3,970 s on 16 vCPUs (AMD EPYC).", "a core hole of a slab in VASP, in PBEsol and then r²SCAN and then HSE06, 8 runs (113 atoms): 1,607 to 3,109 s each on 16 vCPUs (AMD EPYC)."]}